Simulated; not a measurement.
{"formula": "ZrCoIn", "space_group": "P-62m", "property": "plasma frequency and Fermi velocity", "method": {"name": "r²SCAN", "program": "The DFT code and BoltzTraP2 26.3.1", "known_error": "In our tests on 28 metals, its plasma frequencies missed the measured ones by 13% in the median and were mostly too high, most of all in the magnets Fe and FeSn, at 1.7 and 2.6 times the measured."}, "notes": ["BoltzTraP2 interpolated the bands from 150 irreducible k-points. The sums over the Fermi surface are at 300 K, without spin–orbit coupling. The plasma frequency is Drude's, unscreened. All electrons are taken to have one mean free path λ, which isn't calculated. Correlations that make electrons heavier are left out.", "These are the figures of the magnetic order that is given, and can change much with that order.", "The remaining notes are on the crystal's structure and ground state.", "r²SCAN puts the magnetic metals Cr, Fe and Co too low in energy beside many of their compounds, so one that has been made can seem unstable, most of all where that element is among its competing phases.", "r²SCAN can give a metal moments that are too large, or that the real one lacks, and can choose the wrong order."], "caution": "The crystal's structure or ground state is in some doubt; see the notes after the results.", "structure": {"cell": {"a": 7.387, "c": 3.376}, "sites": [["Zr", "3f", 0.3991, 0, 0], ["Co", "1a", 0, 0, 0], ["Co", "2d", "1/3", "2/3", 0.5], ["In", "3g", 0.7327, 0, 0.5]], "relaxed_in": "r²SCAN", "starting_structure": "a calculated one from the Alexandria database"}, "values": {"plasma_frequency_eV": 1.95, "rms_fermi_velocity_1e5_m_per_s": 2.0, "resistivity_times_mean_free_path_1e-16_ohm_m2": 29.1, "lowest_plasma_frequency_eV": 1.63, "highest_plasma_frequency_eV": 2.47, "resistivity_times_mean_free_path_along_best_axis_1e-16_ohm_m2": 20.2, "resistivity_times_mean_free_path_along_worst_axis_1e-16_ohm_m2": 37.3, "spin_polarisation_of_current_percent": 11}, "ground_state": {"method": "r²SCAN", "program": "dft", "energy_above_hull_meV_per_atom": 60, "magnetic_order": "ferrimagnetic", "kind_of_order_is_decided_in_this_method": false}, "notes_on_the_results": {"notes": ["The plasma frequency is 1.63 eV in the ab plane and 2.47 along c, with a root mean square of 1.95.", "The resistivity times λ is 37.3 × 10⁻¹⁶ Ω m² in the ab plane and 20.2 along c, with a harmonic mean of 29.1.", "The mean plasma frequency is 1.45 eV for the majority spin and 1.30 eV for the minority spin, which add in squares. In these sums the two spins have 0.30 and 0.35 states per eV and atom, with root-mean-square velocities of 2.18 and 1.82 × 10⁵ m/s. With one relaxation time, the current's spin polarisation is 11%, in favour of the majority spin.", "The remaining notes are on the crystal's structure and ground state.", "Another structure of this formula, one from Alexandria in space group Pmma, lies 10 meV per atom below the crystal.", "The magnetic order is undecided, since most of the net moment is that of Co spins, alone or in chains or layers, on which the other spins' couplings largely cancel, and no order was obtained that differs only in that these alternate."]}, "run_times": {"this_property": ["r²SCAN single point with band energies, 3 runs (9 atoms, 735 k-points, spin-polarised): from 19 s (bands at 72 k-points) to 41 s (bands at 320 k-points) on 16 vCPUs (AMD EPYC), summing to 82 s.", "BoltzTraP2, band interpolation and Boltzmann transport, 2 runs (9 atoms, 9 bands): 6 s (72 irreducible k-points) and 6 s (150 irreducible k-points) on 4 vCPUs (Intel Xeon).", "Together these used 23 vCPU-minutes."]}}